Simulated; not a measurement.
{"formula": "K2Y2NpSe6", "space_group": "C2/m", "property": "electric field gradients and quadrupole couplings", "method": {"name": "r²SCAN+rVV10", "program": "dft", "known_error": "In our tests on 74 crystals, none a known magnet or with a U, 83 quadrupole couplings lay typically 10% from the measured ones, but small ones can be far off, and in four salts with nearly degenerate d orbitals Fe's Mössbauer splittings were mostly 1.6 to 3 times too large."}, "notes": ["The gradients are for atoms at rest. Vzz is the tensor's principal value of largest size. A coupling is the size of eQVzz/h, for the isotope's tabulated quadrupole moment Q (Stone, IAEA, INDC(NDS)-0833, 2021). A site's number counts its element's sites in the structure's order.", "Spin–orbit coupling is left out, which can move the gradients at and beside Np. In our tests it moved some heavy elements' by next to nothing, and Bi's in Bi₂Se₃ by over half.", "The gradients are those of the magnetic state, whose order, uneven filling of the orbitals or slight distortion can give a site a gradient or an asymmetry that the structure's symmetry forbids. Where it makes a site's atoms differ, the largest is given. An NQR line leaves out the hyperfine field of that order, which would split it.", "The remaining notes are on the crystal's structure and ground state.", "A partly filled 5f shell has several states in r²SCAN, and a calculation can end in one that is up to 0.1 eV per atom above the lowest, with another gap and another ranking of the magnetic orders.", "The ground state's moments on neptunium are the spins alone, without the orbital moments that spin–orbit coupling brings. The real moments on neptunium, and their order, may be quite different, or they may vanish.", "r²SCAN puts the filled 5f levels of neptunium too high and the empty ones too low, so the real gap may be much wider than r²SCAN's.", "With spin–orbit coupling a gap in r²SCAN+rVV10 is usually too narrow, so it needn't be nearer the real one than the gap without.", "r²SCAN+rVV10 can choose the wrong magnetic order, or give one to a crystal that really has none."], "caution": "The crystal's structure or ground state is in some doubt; see the notes after the results.", "values": {"sites": {"K": {"Vzz_1e21_V_per_m2": -1.27, "asymmetry": 0.06, "Vzz_axis": "at 45° to its shortest bond (to Se)", "isotope": "39K", "quadrupole_coupling_size_MHz": 1.85, "highest_NQR_line_MHz": 0.925}, "Y": {"Vzz_1e21_V_per_m2": 1.36, "asymmetry": 0.26}, "Np": {"Vzz_1e21_V_per_m2": null}, "Se1": {"Vzz_1e21_V_per_m2": 0.58, "asymmetry": 0.75}, "Se2": {"Vzz_1e21_V_per_m2": -0.69, "asymmetry": 0.62}}}, "structure": {"cell": {"a": 7.175, "b": 12.411, "c": 8.04, "beta": 107.49}, "sites": [["K", "4g", 0, 0.1684, 0], ["Y", "4h", 0, 0.3335, 0.5], ["Np", "2c", 0, 0, 0.5], ["Se", "4i", 0.2602, 0, 0.296], ["Se", "8j", 0.2335, 0.1647, 0.7044]], "relaxed_in": "r²SCAN+rVV10", "starting_structure": "a calculated one from the Alexandria database"}, "ground_state": {"method": "r²SCAN+rVV10", "program": "dft", "energy_above_hull_meV_per_atom": 22, "magnetic_order": "antiferromagnetic"}, "notes_on_the_results": {"notes": ["In 10²¹ V/m², Vzz comes out as +9.03 (asymmetry 0.27) at Np. That isn't given as a value, since the f shell may be partly filled, and this calculation can't be relied on for which of its orbitals are filled.", "The remaining notes are on the crystal's structure and ground state.", "The ground state's band edges weren't searched for again with spin–orbit coupling, so its gap with that may be too wide."]}, "run_times": {"this_property": ["r²SCAN+rVV10 single point with electric field gradients (22 atoms, 64 k-points, spin-polarised): 3.8 min on 16 vCPUs (Intel Xeon)."]}}